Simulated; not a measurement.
{"formula": "ZnNbF6", "space_group": "P-1", "property": "magnetic ordering temperature, exchange couplings and magnons", "method": {"name": "r²SCAN fit to collinear orders' energies, with a classical Monte Carlo", "program": "The DFT code and UppASD 6.0.2", "known_error": "On insulators in our tests, it came within a quarter of the measured ordering temperature for 8 of 17, and was mostly too high."}, "notes": ["These values belong to the calculated collinear order, which may well not be the real one, and another order would have others.", "The couplings are from the energies of collinear orders, with the relaxed crystal held. 20 runs were made, in cells of up to 32 atoms. The k-meshes have 48 to 108 points.", "The model leaves out anisotropy, which can hold a collinear order against a small gain.", "The Curie–Weiss temperature is much rougher than an ordering temperature, and can have the wrong sign where couplings compete.", "A coupling's neighbours are the number of such pairs that an atom of its first site has, on average.", "With the same couplings, quantum spins S would have mean-field and Curie–Weiss temperatures (S + 1)/S times as large as these classical ones.", "The remaining notes are on the crystal's structure and ground state.", "r²SCAN can choose the wrong magnetic order, or give one to a crystal that really has none."], "caution": "Some of these results are doubtful; see the notes after them.", "structure": {"cell": {"a": 5.103, "b": 5.169, "c": 5.459, "alpha": 63.91, "beta": 64.58, "gamma": 61.88}, "sites": [["Zn", "1a", 0, 0, 0], ["Nb", "1h", 0.5, 0.5, 0.5], ["F", "2i", 0.1434, 0.3682, 0.7448], ["F", "2i", 0.2515, 0.8767, 0.2556], ["F", "2i", 0.363, 0.7434, 0.7594]], "relaxed_in": "r²SCAN", "starting_structure": "a calculated one from the Alexandria database"}, "values": {"curie_temperature_K": null, "mean_field_temperature_K": null, "curie_weiss_temperature_K": -0.9, "model_keeps_the_order": false, "magnon_bandwidth_meV": null, "mean_spins_with_what_they_induce_μB": {"Nb": 1.0}, "chief_couplings": [{"pair": "Nb–Nb", "distance_Å": 5.1, "neighbours": 2, "J_meV": 0.06}, {"pair": "Nb–Nb", "distance_Å": 5.17, "neighbours": 2, "J_meV": 0.08}, {"pair": "Nb–Nb", "distance_Å": 5.28, "neighbours": 2, "J_meV": -0.3}, {"pair": "Nb–Nb", "distance_Å": 5.46, "neighbours": 2, "J_meV": -0.05}, {"pair": "Nb–Nb", "distance_Å": 5.63, "neighbours": 2, "J_meV": 0.09}, {"pair": "Nb–Nb", "distance_Å": 7.54, "neighbours": 2, "J_meV": 0.01}]}, "ground_state": {"method": "r²SCAN", "program": "dft", "energy_above_hull_meV_per_atom": 20, "magnetic_order": "ferromagnetic", "kind_of_order_is_decided_in_this_method": false}, "notes_on_the_results": {"notes": ["They are fitted to E = −Σ J e·e over pairs of unit vectors, so a positive J favours parallel spins. There are 7 couplings, out to 7.5 Å, which take in those of longer bonds. Of the couplings, 1 is too small to tell from none, and taken as none. The fit misses the energies by 0.00 meV per spin, where those energies span 1.0 meV per spin. One of the orders lies 0.55 meV per spin below the calculated order.", "All of one atom's couplings add up to: Nb −0.23 meV.", "Cooled in UppASD, the model ends in another collinear order, 0.55 meV per spin below this order. In that state the Nb–Nb pairs at 5.17 Å that are parallel in this order have a mean cosine of −1.00, and the Nb–Nb pairs at 5.28 Å that are parallel in this order have a mean cosine of −1.00.", "In a classical Monte Carlo (UppASD) the cooled state orders at 1.9 K, against 3.3 K in mean field. Since that state isn't the collinear order that was calculated, neither of its temperatures is given as a value.", "The remaining notes are on the crystal's structure and ground state.", "The crystal's relaxation began in space group R-3 with 8 atoms in the primitive cell, and didn't keep that symmetry.", "The magnetic order is undecided, since the lowest states are too close to rank with confidence.", "Without a U, the gap in r²SCAN of a compound with moments on an open d shell can be several times too narrow."]}, "run_times": {"this_property": ["r²SCAN single point, 20 runs (spin-polarised): from 9 s (16 atoms, 90 k-points) to 34 s (32 atoms, 48 k-points) on 16 vCPUs (AMD EPYC), summing to 5.2 min.", "UppASD, classical Heisenberg Monte Carlo temperature scan with the model's ground state (1 spin and 6 couplings per cell, supercells of some thousands of spins): 43 s on 16 vCPUs (AMD EPYC).", "Together these used 94 vCPU-minutes."]}}